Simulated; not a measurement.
{"formula": "SrVHTeO6", "space_group": "P2_1/c", "property": "electric field gradients and quadrupole couplings", "method": {"name": "r²SCAN", "program": "dft", "known_error": "In our tests on 74 crystals, 83 quadrupole couplings of various elements lay typically 10% from the measured ones, and within 25% four times in five, though small ones can be far off."}, "notes": ["The gradients are for atoms at rest. Vzz is the tensor's principal value of largest size. A coupling is the size of eQVzz/h, for the isotope's tabulated quadrupole moment Q (Stone, IAEA, INDC(NDS)-0833, 2021). A site's number counts its element's sites in the structure's order.", "Spin–orbit coupling is left out, which can move the gradients at and beside Te. In our tests it moved some heavy elements' by next to nothing, and Bi's in Bi₂Se₃ by over half.", "Our tests had no ²H. Where water or a CH₃, NH₃ or NH₄ group turns, a measured coupling is an average, and can be far smaller.", "The remaining notes are on the crystal's structure and ground state.", "In our tests on thirteen oxides of pentavalent V, the gap in r²SCAN was from 13% narrower than the measured one to 30% wider, and more often wider."], "caution": "Some of these results are doubtful; see the notes after them.", "values": {"sites": {"Sr": {"Vzz_1e21_V_per_m2": 4.41, "asymmetry": 0.53, "isotope": "87Sr", "quadrupole_coupling_size_MHz": 32.5, "highest_NQR_line_MHz": 5.29}, "V": {"Vzz_1e21_V_per_m2": -3.09, "asymmetry": 0.69, "Vzz_axis": "at 57° to its shortest bond (to O)", "isotope": "51V", "quadrupole_coupling_size_MHz": 3.88, "highest_NQR_line_MHz": 0.789}, "H": {"Vzz_1e21_V_per_m2": 2.97, "asymmetry": 0.15, "isotope": "2H", "quadrupole_coupling_size_MHz": 0.205, "highest_NQR_line_MHz": 0.162}, "Te": {"Vzz_1e21_V_per_m2": -57.5, "asymmetry": 0.29}, "O1": {"Vzz_1e21_V_per_m2": 11.6, "asymmetry": 0.19, "isotope": "17O", "quadrupole_coupling_size_MHz": 7.2, "highest_NQR_line_MHz": 2.15}, "O2": {"Vzz_1e21_V_per_m2": -12.3, "asymmetry": 0.86, "isotope": "17O", "quadrupole_coupling_size_MHz": 7.63, "highest_NQR_line_MHz": 2.07}, "O3": {"Vzz_1e21_V_per_m2": -1.79, "asymmetry": 0.53, "isotope": "17O", "quadrupole_coupling_size_MHz": 1.11, "highest_NQR_line_MHz": 0.316}, "O4": {"Vzz_1e21_V_per_m2": 2.94, "asymmetry": 0.92, "isotope": "17O", "quadrupole_coupling_size_MHz": 1.82, "highest_NQR_line_MHz": 0.488}, "O5": {"Vzz_1e21_V_per_m2": 8.24, "asymmetry": 0.37, "isotope": "17O", "quadrupole_coupling_size_MHz": 5.1, "highest_NQR_line_MHz": 1.49}, "O6": {"Vzz_1e21_V_per_m2": -1.23, "asymmetry": 0.4, "isotope": "17O", "quadrupole_coupling_size_MHz": 0.76, "highest_NQR_line_MHz": 0.221}}}, "structure": {"cell": {"a": 7.011, "b": 6.848, "c": 12.049, "beta": 101.08}, "sites": [["Sr", "4e", 0.0958, 0.0201, 0.3377], ["V", "4e", 0.3429, 0.1605, 0.6407], ["H", "4e", 0.0844, 0.5409, 0.4075], ["Te", "4e", 0.3055, 0.6592, 0.5784], ["O", "4e", 0.0855, 0.6377, 0.641], ["O", "4e", 0.1648, 0.661, 0.4224], ["O", "4e", 0.2109, 0.1922, 0.7399], ["O", "4e", 0.22, 0.5178, 0.0516], ["O", "4e", 0.3487, 0.1239, 0.0591], ["O", "4e", 0.4371, 0.5751, 0.8024]], "relaxed_in": "r²SCAN", "starting_structure": "a calculated one from the Materials Cloud three-dimensional crystals database, as copied in the data set Massive Atomic Diversity"}, "ground_state": {"method": "r²SCAN", "program": "dft", "energy_above_hull_meV_per_atom": 0, "magnetic_order": "none"}, "notes_on_the_results": {"notes": ["By Löwdin's projections, V's d orbitals hold 3.28 electrons, and dxy + dx²−y² − (dxz + dyz)/2 − dz² is −0.13, with z along the axis of Vzz. These counts move charge from anions to cations, so they compare only between sites with like neighbours, and to about 0.03 electron. A positive imbalance makes Vzz more positive, but uneven p orbitals, which aren't counted, often outweigh it.", "Where the asymmetry is near 1, Vzz's sign and axis say little."]}, "run_times": {"this_property": ["r²SCAN single point with electric field gradients (40 atoms, 72 k-points): 26 s on 16 vCPUs (AMD EPYC).", "r²SCAN single point (40 atoms, 72 k-points): 30 s on 16 vCPUs (AMD EPYC).", "Together these used 15 vCPU-minutes."]}}